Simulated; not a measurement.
{"formula": "LaRhIn", "space_group": "P-62m", "property": "surface energy and work function", "of": {"face": "(1 1 -2 1)", "terminations": ["2 Rh, with 2 La at 0.24 Å beneath it as cut", "RhIn, with La at 0.50 Å beneath it as cut"]}, "method": {"name": "r²SCAN on a slab", "program": "dft", "known_error": "In our r²SCAN tests, work functions were 0.2 eV too low on average and up to 0.7 (37 faces of 16 crystals), and five elements' mean surface energies within 21% of measurement; compounds' are untested."}, "notes": ["The surface stress is rough: in our test on one face of a metal, it went from 0.8 to 1.9 N/m with the mesh and the thickness.", "The cut breaks 12.1 La–In (3.33 to 3.45 Å), 9.4 La–Rh (3.09 to 3.17 Å), 6.7 Rh–In (2.78 to 2.95 Å), 5.4 La–La (3.99 Å) and 2.7 In–In (3.24 Å) bonds per nm², for the two new faces together.", "The slab's two sides differ, so its energy and stress are their means, and any pair of numbers is in the order of the terminations.", "The slab is bare and stoichiometric. A learned potential (PET-OMat) chose its cut and starting positions, from which r²SCAN relaxed it, with its middle held. A reconstruction may have been missed, and no other thickness was tried.", "The remaining notes are on the crystal's structure and ground state.", "A real form can lie above another if it is made at high pressure or temperature. DFT can also misrank two forms, as r²SCAN puts rutile above anatase, and hcp Co above bcc."], "caution": "The crystal's structure or ground state is in some doubt; see the notes after the results.", "structure": {"cell": {"a": 7.655, "c": 4.123}, "sites": [["La", "3f", 0.4144, 0, 0], ["Rh", "1a", 0, 0, 0], ["Rh", "2d", "1/3", "2/3", 0.5], ["In", "3g", 0.7556, 0, 0.5]], "relaxed_in": "r²SCAN", "starting_structure": "a calculated one from the Materials Project", "slab": {"atoms": 36, "thickness_A": 11.2, "surface_cell": {"a": 8.7, "b": 8.7, "gamma": 99.4}}}, "values": {"mean_surface_energy_J_per_m2": 0.96, "work_function_eV": [3.22, 3.75], "mean_tensile_surface_stress_averaged_over_directions_N_per_m": 1.1, "outer_atoms_move_out_from_slab_middle_A": [{"Rh": -0.44}, {"Rh": -0.24, "In": 0.0}]}, "ground_state": {"method": "r²SCAN", "program": "dft", "energy_above_hull_meV_per_atom": 14, "magnetic_order": "none"}, "notes_on_the_results": {"notes": ["Another cut of this face gives 1.04 J/m², as the mean of its two sides.", "The remaining notes are on the crystal's structure and ground state.", "The crystal lies 14 meV per atom above another structure of this formula, one built by analogy with a form of LuRhIn, in space group Pnma."]}, "run_times": {"this_property": ["The learned potential PET-OMat, first guess at the structure, which DFT may not use (9 atoms): 8 s on 4 vCPUs (Intel Xeon).", "The learned potential PET-OMat, screening and relaxations of candidate slabs, 3 runs (at most 112 atoms): from 23 s (1 face) to 5.2 min (10 faces) on 16 vCPUs (AMD EPYC), summing to 6.7 min.", "r²SCAN relaxation in a fixed cell, 4 runs (cell with vacuum): from 30 s (27 atoms, 25 k-points, 5 steps) to 10 min (72 atoms, 15 k-points, 6 steps) on 16 vCPUs (AMD EPYC), summing to 12 min.", "r²SCAN single point, 5 runs: from 32 s (18 atoms, 112 k-points, cell with vacuum) to 6.8 min (72 atoms, 28 k-points, cell with vacuum) on 16 vCPUs (AMD EPYC), summing to 12 min.", "r²SCAN single point, 3 runs (9 atoms): from 44 s (1,024 k-points) to 2.1 min (1,120 k-points) on 4 vCPUs (AMD EPYC), summing to 4.8 min.", "Together these used 8.5 vCPU-hours.", "These runs were for 4 cuts of its faces together."]}}